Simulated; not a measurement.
{"material": "MnCoSi on CdTe(001)", "family": "metallic compounds on III–V and II–VI semiconductors", "design": {"semiconductor": "CdTe", "face": "(001)", "contact": "MnCoSi"}, "method": "Our DFT code. The contact is strained by up to 7% to fit the semiconductor's face, in up to eight orientations. For each, the learned potential PET-MAD searches where the two crystals end and how their outer atoms lie. Cells are ranked by its interface energy plus its energy for straining 1 nm of the contact. The lowest four, of those within 0.4 J/m² of the lowest, are relaxed in r²SCAN with PAW at 480 eV. Each alternates semiconductor and contact, with no vacuum and two interfaces, which are searched separately. Unless the face is polar, its barrier is the mean of the two. The electrostatic potential in the semiconductor's middle places the bulk's HSE06 band edges against r²SCAN's Fermi level, and the result is the mean over the cells. A cell's k-mesh is shifted to leave out the zone's centre and its other high-symmetry points, so that r²SCAN's narrow gap holds the Fermi level back less. VASP supplied the edges' small steps from the k-mesh to the true extrema, and the valence edge's rise by spin–orbit coupling.", "check_against_measurements": {"summary": "This method failed its comparison with measurements on such contacts. Against 47 published barriers of cleanly laid contacts on III–V crystals, nearly all pure metals and two on an antimony-covered face, it was 0.30 eV off (root mean square), and 0.19 eV too low on average. The difference between two contacts on one crystal was 0.22 eV off, which is worse than the 0.17 eV of predicting none, though the difference between two semiconductors under one metal did beat that. These compounds, the ordered alloys and interface energies are unchecked. So these values are this method's, and aren't known to be a real contact's.", "properties": {}}, "no_result": "1 of its 1 cells gave no result, as their electrons didn't reach self-consistency, their distances or energies were impossible, or their runs were lost.", "run_times": ["structure search with the learned potential PET-MAD (83 atoms): 616 s on 16 vCPUs (AMD EPYC)."]}